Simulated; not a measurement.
{"formula": "FeSb2O4", "space_group": "P4_2/mbc", "property": "relaxed structure and ground state", "method": {"name": "r²SCAN", "program": "dft", "spin_orbit_shift_from": {"band gap": "r²SCAN+SOC", "formation energy": "r²SCAN+SOC"}, "in_general": "The crystal is relaxed with density functional theory in a plane-wave PAW code, using r²SCAN, a meta-GGA functional, with spin. DFT starts from a learned potential's guess (PET-MAD or PET-OMat) where that lies near the starting structure, and from the starting structure too where the guess goes far. A few collinear magnetic orders are tried wherever a moment survives, and the relaxation keeps the starting symmetry unless such an order lowers it. All this is at 0 K, for perfectly ordered crystals, without zero-point energy, spin–orbit coupling, a Hubbard U or long-range dispersion forces.", "caveats": ["The edges weren't searched for, so the gap with spin–orbit coupling may be narrower."]}, "values": {"volume_Å3_per_atom": 15.75, "density_g_per_cm3": 5.47, "formation_energy_eV_per_atom": -1.38, "cohesive_energy_eV_per_atom": 4.4, "band_gap_eV": 0.21, "least_direct_gap_eV": 0.21, "formation_energy_with_spin_orbit_eV_per_atom": -1.371, "band_gap_with_spin_orbit_eV": 0.21, "magnetic_order": "antiferromagnetic", "net_spin_moment_μB_per_formula_unit": 0.0, "largest_atomic_spin_moment_μB": 3.41}, "structure": {"cell": {"a": 8.658, "c": 5.882}, "sites": [["Fe", "4d", 0, 0.5, 0.25], ["Sb", "8h", 0.1651, 0.1754, 0], ["O", "8g", 0.1783, 0.6783, 0.25], ["O", "8h", 0.1383, 0.399, 0]], "relaxed_in": "r²SCAN", "starting_structure": "a measured one from the Crystallography Open Database", "before_relaxation": {"space_group": "P4_2/mbc", "cell": {"a": 8.59, "c": 5.913}, "sites": [["Fe", "4d", 0, 0.5, 0.25], ["Sb", "8h", 0.1659, 0.1764, 0], ["O", "8g", 0.1794, 0.6794, 0.25], ["O", "8h", 0.1412, 0.3982, 0]]}}, "measured": ["Measured at an unlisted temperature: a = 8.590 Å and c = 5.913 Å (Tschermaks Mineralogische und Petrographische Mitteilungen 22, 236, 1975; COD 9009583). The relaxed volume is 1.1% larger. In the measured cell, the relaxed fractional coordinates put every atom within 0.03 Å of its measured place."], "notes_on_the_results": {"notes": ["Relaxed FeSb₂O₄: space group P4_2/mbc, 28 atoms in the primitive cell, 15.75 Å³ per atom, 5.47 g/cm³", "Neighbours: Fe has 6 O (4 at 2.09 and 2 at 2.18 Å) [FeO₆ octahedron, angles 84 to 96°]. Sb has 3 O (1 at 1.95 and 2 at 2.00 Å) [SbO₃ trigonal pyramid]. O1 has 2 Sb at 2.00 Å and 1 Fe at 2.18 Å. O2 has 1 Sb at 1.95 Å and 2 Fe at 2.09 Å. The shortest Fe–Fe distance is 2.94 Å, Fe–Sb 3.48 Å and Sb–Sb 3.53 Å.", "Formation energy: −1.380 eV per atom, from ferromagnetic bcc Fe (space group Im-3m), rhombohedral Sb (space group R-3m) and O₂ molecules.", "Magnetism: antiferromagnetic, with no net moment. Spins are opposed in all of the Fe–Fe pairs at 2.94 Å. The spins form alternating (001) layers, 2.9 Å apart. The moments within atomic spheres, whose radii are about 0.4 of each atom's shortest bond and so grow with it, are Fe ±3.41 μB.", "This is the lowest state found from 11 collinear starts. On the structure to which parallel spins first relaxed, rougher runs with fewer k-points give the states these energies in meV per Fe, by the share of Fe–Fe pairs that are opposed: half at 2.94 Å and half at 6.01 Å, −28; this order (all at 2.94 Å and none at 6.01 Å), −16.7; all at 2.94 Å and half at 6.01 Å, −12.8; all at 2.94 Å and all at 6.01 Å, −12.5; parallel, 0. With each relaxed and with the full k-points, this state lies 21 meV per Fe below parallel spins. The order that is lowest in the list ends 4.3 meV per Fe above this one. The list leaves out further states, from +2.8 up.", "Band gap (r²SCAN): 0.21 eV, direct, at Γ.", "Band gap in r²SCAN, with spin–orbit coupling: 0.21 eV, against 0.21 eV without it. The edges weren't searched for, so the gap with it may be narrower. That change is small, as is the mean one in the direct gaps, so these bands are taken not to be inverted by it.", "Spin moments in μB with the coupling (and without it, on the same k-mesh), given without their signs, and started from the ground state's own along c: Fe 3.41 (3.41). Orbital moments aren't counted.", "In r²SCAN the coupling raises the formation energy by 0.009 eV per atom, to −1.371."]}, "run_times": {"this_calculation": ["The learned potential PET-OMat, first guess at the structure, which DFT may not use (28 atoms): 13 s on 4 vCPUs (AMD EPYC).", "r²SCAN single point, 3 runs (28 atoms): from 11 s (54 k-points, light settings) to 35 s (24 k-points, spin-polarised) on 4 vCPUs (AMD EPYC), summing to 71 s.", "r²SCAN single point, 6 runs (spin-polarised): from 14 s (28 atoms, 54 k-points, light settings) to 1.9 min (28 atoms, 192 k-points) on 16 vCPUs, summing to 3.9 min.", "r²SCAN relaxation, 2 runs (28 atoms, 90 k-points, spin-polarised, 9 steps): 2.6 to 25 min each on 16 vCPUs (AMD EPYC).", "r²SCAN relaxation (28 atoms, 192 k-points, spin-polarised, 8 steps): 15 min on 32 vCPUs (AMD EPYC).", "r²SCAN single point, 11 runs (spin-polarised): from 24 s (28 atoms, 54 k-points, light settings) to 31 min (28 atoms, 192 k-points) on 16 vCPUs, summing to 69 min.", "r²SCAN single point (28 atoms, 48 k-points, spin-polarised, light settings): 40 s on 4 vCPUs (AMD EPYC).", "r²SCAN relaxation, with its SCF unconverged (28 atoms, 192 k-points, spin-polarised): 4.0 min on 16 vCPUs (AMD EPYC).", "r²SCAN relaxation, 3 runs (spin-polarised): from 92 s (28 atoms, 90 k-points, 8 steps) to 3.7 min (56 atoms, 54 k-points, 13 steps) on 16 vCPUs, summing to 7.2 min.", "r²SCAN single point with band energies, 2 runs (28 atoms, 90 k-points, spin-polarised): 43 s (bands at 3 k-points) and 1.7 min (bands at 54 k-points) on 16 vCPUs (Intel Xeon).", "r²SCAN+SOC single point with band energies (28 atoms, 24 k-points, bands at 12 k-points): 4.6 min on 16 vCPUs (Intel Xeon).", "Together these used 40 vCPU-hours."]}}